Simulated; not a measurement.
{"formula": "Ti4RuIr3", "space_group": "Fmmm", "property": "Mössbauer parameters", "of": {"nucleus": "99Ru"}, "method": {"name": "r²SCAN", "program": "dft", "known_error": "In our tests its isomer shifts missed 11 measured ones by 0.06 mm/s on average, of a range of 1.9."}, "notes": ["The parameters are for atoms at rest. Velocities are for the γ ray of 89.4 keV. The coupling is eQVzz, for the excited level's tabulated quadrupole moment Q of +231 mb (Stone, IAEA, INDC(NDS)-0833, 2021).", "The isomer shift is against Ru metal, from the density at the nucleus by a straight line that is fitted to the measured shifts of 11 sites. Four of those are complex ions, which we calculated in salts of our own choice. We haven't compared this nucleus's calculated couplings with measured ones.", "Spin–orbit coupling is left out, which can move the gradients at and beside Ir. In our tests it moved some heavy elements' by next to nothing, and Bi's in Bi₂Se₃ by over half."], "structure": {"cell": {"a": 5.95, "b": 6.672, "c": 11.907}, "sites": [["Ti", "16j", 0.25, 0.25, 0.1241], ["Ru", "4a", 0, 0, 0], ["Ir", "4b", 0, 0, 0.5], ["Ir", "8i", 0, 0, 0.2506]], "relaxed_in": "r²SCAN", "starting_structure": "a calculated one from the Alexandria database"}, "values": {"sites": {"Ru": {"isomer_shift_mm_per_s": -0.03, "quadrupole_coupling_mm_per_s": 0.42, "Vzz_1e21_V_per_m2": 5.39, "asymmetry": 0.34, "Vzz_axis": "along b"}}}, "ground_state": {"method": "r²SCAN", "program": "dft", "energy_above_hull_meV_per_atom": 46, "magnetic_order": "none"}, "notes_on_the_results": {"notes": ["By Löwdin's projections, Ru's d orbitals hold 7.45 electrons, and dxy + dx²−y² − (dxz + dyz)/2 − dz² is −0.09, with z along the axis of Vzz. These counts move charge from anions to cations, so they compare only between sites with like neighbours, and to about 0.03 electron. A positive imbalance makes Vzz more positive, but uneven p orbitals, which aren't counted, often outweigh it."]}, "run_times": {"this_property": ["r²SCAN single point with electric field gradients, 2 runs (8 atoms): 15 s (1,536 k-points) and 21 s (3,456 k-points) on 16 vCPUs (AMD EPYC).", "r²SCAN single point (8 atoms, 720 k-points): 31 s on 4 vCPUs (AMD EPYC).", "Together these used 12 vCPU-minutes."]}}